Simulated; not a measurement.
{"material": "amorphous SiO₂/largely crystalline HfO₂ with an oxide layer of 75% Sn and 25% Al", "family": "dipole layers between amorphous silica and largely crystalline hafnia", "design": {"dopant": "Sn", "codopant": "Al", "share": 25}, "added_cations_1e14_per_cm2": {"Al": 1.81, "Sn": 5.44}, "method": "Learned potentials made this structure. NEP89 quenched the two films, and PET-MAD relaxed them, and then, with every mass set to 25 u, melted the middle of the stack at 5000 K, held it at 3200 K for 4.5 ps, cooled it to 1400 K in 9 ps and then to 100 K, and relaxed it. r²SCAN at 500 eV (PAW, Γ point, dipole correction) then relaxed it for up to 12 steps, towards 0.12 eV/Å. Atoms tagged 0 stayed where the potentials put them, and those tagged 2 moved as one body. The undoped stacks' and crystalline oxides' values were calculated beforehand in the DFT code, with the same PAW files. A threshold shift is the vacuum step of a blank, which is the same stack with a layer of HfO₂, less this stack's.", "check_against_measurements": "This method missed its check: for six elements, differences between mean shifts were 0.32 V off, where 0.25 was allowed and predicting no change gives 0.44. That supports a large change's direction, and not its size. The other quantities are unchecked. Measured with Al alone, in other stacks: +40 mV for each 10¹⁴/cm² (Suarez-Segovia et al., IEEE Electron Device Letters), and +0.12 V for 0.56 nm of its oxide (Zheng et al., IEEE Transactions on Electron Devices, 2022). No measured shift was compared for Sn.", "limits": "There is no silicon channel, gate metal or fixed charge, and the layer was put at the interface by hand. The potentials have no explicit long-range electrostatics. PET-MAD's energies favour large dipoles more than r²SCAN's do, so it probably exaggerates differences between layers. The slab's free faces can set its gap. The melt's height is fixed by an assumed volume for each oxide, which the added thickness mostly repeats.", "note": "This is one small glass. Its step scatters from glass to glass by 0.6 to 1.2 V, depending on the layer, so only the mean of many is a prediction. A state's shares are as the DFT code divides it among the atoms, and another division would give other shares.", "zero_of_the_shifts": "The blank only adds HfO₂ to HfO₂, which should shift nothing, yet its vacuum step lies 0.26 ± 0.05 V from that of the stack with no layer, for an unknown cause. So the zero of these shifts is unsure by about that much, and those from the blank were mostly more negative than the measured ones.", "threshold_shift_of_all_cells_V": {"mean": 0.015, "standard_error": 0.067, "cells": 117, "mean_from_the_stack_with_no_layer": 0.282}, "r2SCAN": {"vacuum_step_hafnia_less_silica_eV": -1.184, "slab_gap_eV": 2.894, "highest_filled_state_shares": {"O": 0.95, "Si": 0.0, "Hf": 0.05, "Sn": 0.0, "Al": 0.0}, "lowest_empty_state_shares": {"O": 0.59, "Si": 0.03, "Hf": 0.04, "Sn": 0.32, "Al": 0.01}, "threshold_shift_V": -0.674, "largest_force_left_eV_per_angstrom": 0.247, "dopants": {"Al": {"effective_coordination_number": 3.9, "oxygen_bond_angstrom": 1.76, "share_of_its_oxygens_on_Si": 0.62, "share_of_its_oxygens_on_Hf": 0.38}, "Sn": {"effective_coordination_number": 4.9, "oxygen_bond_angstrom": 2.018, "share_of_its_oxygens_on_Si": 0.32, "share_of_its_oxygens_on_Hf": 0.64}}, "Si_O_Si_bridges": 42, "oxygens_on_one_Si": 12, "O_O_bonds": 0}, "structure_from_the_learned_potentials": {"cell_angstrom": [10.5, 10.5, 29.0], "elements": "O O Si O Si O O O O O Si Si O O O O O O O Si O O Si O O O O O Si O O O O Si O Si O Si O O Si O O O Si O O O Si O Si Si Si Si Si O O O O O O O O O Si Si Si Si O Si O Si Hf O O O Hf Hf O O O O O O Hf Hf O O O O O O O O O O O O O O O Hf Hf O O Hf Hf O O Hf Hf O O O Hf O O Hf Hf Hf O Hf O O O O O Hf O O Hf Hf O Hf O O O O Hf Hf O O Hf Hf O O O Sn O O O Sn Al O O Sn O O O Sn Sn Sn O O O O Al", "tags": "00010011011110000011101100110101000001010110010010111111110011111000000011221221212122212111122122222211211112222122112211212112221121111212111211111111111111111111111", "positions_angstrom": [[3.497, 2.172, 6.191], [4.709, 10.22, 8.518], [0.591, 2.062, 8.553], [7.486, 2.6, 9.232], [2.102, 1.363, 6.201], [1.678, 7.81, 5.094], [3.262, 1.068, 10.371], [3.024, 3.629, 10.502], [9.574, 1.588, 8.21], [8.69, 0.628, 10.483], [6.934, 4.041, 9.674], [9.443, 5.204, 11.249], [5.651, 3.826, 10.624], [1.025, 2.388, 5.536], [9.637, 4.157, 6.284], [4.038, 8.484, 5.746], [7.383, 0.137, 8.16], [5.687, 0.768, 6.351], [4.524, 8.437, 10.751], [4.254, 4.476, 11.122], [10.303, 5.944, 10.083], [10.448, 8.305, 8.826], [4.618, 1.011, 9.516], [8.398, 7.68, 10.267], [1.365, 6.654, 7.474], [8.922, 6.267, 7.905], [9.262, 6.428, 12.425], [2.299, 7.736, 9.743], [2.509, 8.99, 5.852], [7.435, 0.328, 12.747], [2.26, 10.498, 5.326], [1.932, 2.28, 12.484], [4.19, 7.248, 8.122], [8.236, 1.189, 9.028], [9.948, 6.637, 5.559], [6.011, 10.142, 7.493], [7.526, 5.428, 5.864], [3.861, 7.325, 9.726], [5.747, 3.474, 6.266], [5.281, 9.772, 12.919], [4.978, 2.168, 6.806], [10.1, 3.954, 11.899], [8.005, 4.851, 10.574], [4.911, 2.234, 8.449], [9.001, 5.64, 6.413], [7.294, 8.069, 12.725], [5.216, 6.1, 6.226], [1.629, 1.094, 7.75], [2.224, 1.147, 16.093], [0.963, 3.523, 7.913], [4.113, 8.725, 12.284], [9.482, 7.051, 9.207], [5.909, 0.728, 12.282], [2.28, 2.257, 10.935], [8.621, 7.902, 11.879], [4.168, 5.932, 10.429], [2.72, 9.425, 12.668], [0.884, 2.054, 10.121], [6.573, 4.87, 8.319], [2.074, 9.091, 7.404], [9.849, 1.371, 12.885], [5.769, 0.817, 10.683], [9.488, 9.274, 12.148], [5.261, 1.895, 13.105], [8.988, 0.338, 12.05], [6.244, 4.941, 6.712], [4.938, 7.596, 6.754], [1.471, 7.997, 8.399], [6.199, 8.6, 7.026], [1.042, 6.544, 5.875], [1.518, 5.007, 5.591], [0.704, 3.779, 6.311], [7.407, 8.11, 16.724], [8.655, 4.721, 15.421], [6.289, 6.484, 22.091], [9.789, 3.961, 21.901], [6.513, 6.139, 19.229], [8.039, 5.369, 22.383], [8.034, 9.248, 23.837], [2.045, 4.001, 17.852], [6.289, 3.96, 21.9], [8.001, 5.401, 20.316], [2.788, 6.483, 22.093], [6.13, 7.869, 15.065], [4.538, 5.37, 22.383], [1.037, 0.121, 22.369], [8.042, 6.809, 23.903], [8.065, 10.214, 20.279], [9.788, 1.24, 22.083], [8.08, 2.218, 16.774], [5.783, 9.466, 17.507], [6.227, 1.155, 18.72], [4.798, 5.079, 20.165], [4.536, 9.249, 23.841], [4.538, 6.808, 23.906], [1.001, 4.969, 20.171], [6.286, 9.212, 21.888], [4.536, 3.995, 23.852], [9.788, 6.486, 22.081], [4.536, 1.553, 23.898], [9.789, 9.215, 21.886], [6.289, 7.958, 23.474], [3.794, 7.904, 17.974], [4.554, 10.454, 20.28], [2.788, 9.21, 21.887], [7.115, 4.201, 16.4], [9.468, 3.804, 19.868], [0.824, 5.842, 16.287], [5.185, 7.729, 19.435], [1.037, 5.369, 22.382], [9.789, 7.957, 23.468], [1.039, 3.995, 23.854], [1.038, 1.552, 23.9], [3.495, 7.682, 15.883], [2.788, 7.958, 23.474], [2.787, 1.236, 22.082], [8.971, 7.476, 15.77], [2.833, 0.591, 19.455], [9.788, 2.702, 23.481], [6.288, 2.702, 23.48], [3.858, 2.542, 19.715], [9.871, 9.404, 19.674], [8.037, 3.995, 23.856], [0.99, 0.04, 20.205], [2.786, 3.959, 21.898], [0.051, 7.696, 19.064], [7.949, 2.617, 20.172], [4.536, 0.12, 22.368], [1.033, 6.808, 23.904], [6.288, 1.236, 22.085], [6.042, 2.893, 19.898], [2.945, 4.352, 19.622], [8.038, 1.553, 23.902], [0.657, 6.007, 18.325], [2.796, 6.326, 18.597], [2.721, 9.294, 18.568], [2.858, 1.167, 17.556], [1.037, 9.248, 23.84], [9.975, 6.088, 14.765], [8.038, 0.123, 22.368], [6.49, 6.267, 17.13], [9.524, 4.883, 18.2], [6.282, 9.576, 19.59], [2.788, 2.702, 23.478], [5.999, 4.813, 14.758], [2.95, 2.344, 15.202], [7.301, 10.035, 15.446], [6.474, 0.866, 16.755], [5.737, 2.532, 15.877], [7.629, 7.988, 18.796], [3.541, 4.856, 15.305], [4.58, 3.308, 14.304], [0.342, 2.836, 12.991], [9.442, 10.177, 17.841], [6.442, 4.123, 18.397], [9.795, 1.549, 17.472], [2.087, 10.208, 15.448], [0.825, 7.397, 14.042], [4.033, 7.402, 13.239], [1.774, 4.049, 15.892], [2.268, 8.555, 14.424], [4.78, 6.418, 14.814], [0.584, 4.062, 14.311], [0.737, 1.912, 16.152], [4.205, 4.522, 12.731], [0.048, 2.332, 19.058], [6.75, 9.157, 13.953]]}, "structure_after_r2SCAN": {"cell_angstrom": [10.5, 10.5, 29.0], "elements": "O O Si O Si O O O O O Si Si O O O O O O O Si O O Si O O O O O Si O O O O Si O Si O Si O O Si O O O Si O O O Si O Si Si Si Si Si O O O O O O O O O Si Si Si Si O Si O Si Hf O O O Hf Hf O O O O O O Hf Hf O O O O O O O O O O O O O O O Hf Hf O O Hf Hf O O Hf Hf O O O Hf O O Hf Hf Hf O Hf O O O O O Hf O O Hf Hf O Hf O O O O Hf Hf O O Hf Hf O O O Sn O O O Sn Al O O Sn O O O Sn Sn Sn O O O O Al", "tags": "00010011011110000011101100110101000001010110010010111111110011111000000011221221212122212111122122222211211112222122112211212112221121111212111211111111111111111111111", "positions_angstrom": [[3.497, 2.172, 6.191], [4.709, 10.22, 8.518], [0.591, 2.062, 8.553], [7.465, 2.579, 9.271], [2.102, 1.363, 6.201], [1.678, 7.81, 5.094], [3.246, 1.079, 10.337], [3.019, 3.651, 10.608], [9.574, 1.588, 8.21], [8.684, 0.532, 10.429], [6.894, 4.024, 9.669], [9.404, 5.183, 11.195], [5.628, 3.853, 10.655], [1.025, 2.388, 5.536], [9.637, 4.157, 6.284], [4.038, 8.484, 5.746], [7.383, 0.137, 8.16], [5.687, 0.768, 6.351], [4.556, 8.462, 10.657], [4.249, 4.52, 11.178], [10.287, 5.963, 10.082], [10.448, 8.305, 8.826], [4.606, 1.007, 9.497], [8.331, 7.67, 10.186], [1.365, 6.654, 7.474], [8.922, 6.267, 7.905], [9.101, 6.388, 12.358], [2.297, 7.725, 9.74], [2.509, 8.99, 5.852], [7.347, 0.427, 12.678], [2.26, 10.498, 5.326], [1.905, 2.22, 12.486], [4.19, 7.248, 8.122], [8.236, 1.189, 9.028], [9.948, 6.637, 5.559], [6.011, 10.142, 7.493], [7.526, 5.428, 5.864], [3.859, 7.324, 9.704], [5.747, 3.474, 6.266], [5.172, 9.753, 12.883], [4.978, 2.168, 6.806], [10.085, 3.953, 11.857], [7.978, 4.837, 10.532], [4.911, 2.234, 8.449], [9.001, 5.64, 6.413], [7.054, 7.981, 12.52], [5.216, 6.1, 6.226], [1.629, 1.094, 7.75], [1.857, 0.756, 15.852], [0.963, 3.523, 7.913], [4.035, 8.74, 12.149], [9.473, 7.061, 9.19], [5.826, 0.703, 12.239], [2.284, 2.249, 10.945], [8.456, 7.851, 11.803], [4.157, 5.957, 10.462], [2.572, 9.313, 12.438], [0.891, 2.085, 10.118], [6.573, 4.87, 8.319], [2.074, 9.091, 7.404], [9.802, 1.281, 12.78], [5.751, 0.778, 10.638], [9.306, 9.195, 12.18], [4.997, 1.878, 12.888], [8.867, 0.275, 12.014], [6.244, 4.941, 6.712], [4.938, 7.596, 6.754], [1.471, 7.997, 8.399], [6.199, 8.6, 7.026], [1.042, 6.544, 5.875], [1.518, 5.007, 5.591], [0.704, 3.779, 6.311], [7.334, 7.835, 16.628], [8.481, 4.462, 15.045], [5.627, 5.903, 21.822], [9.127, 3.38, 21.632], [6.082, 5.715, 18.929], [7.377, 4.787, 22.114], [7.373, 8.666, 23.567], [1.368, 3.471, 17.659], [5.627, 3.378, 21.63], [7.452, 4.853, 20.046], [2.127, 5.902, 21.823], [5.992, 7.502, 14.964], [3.876, 4.788, 22.114], [0.375, -0.46, 22.099], [7.38, 6.228, 23.634], [7.423, 9.847, 20.021], [9.126, 0.659, 21.814], [7.885, 1.783, 16.727], [5.752, 9.138, 17.233], [5.529, 0.779, 18.439], [4.143, 4.529, 19.906], [3.874, 8.667, 23.571], [3.877, 6.227, 23.637], [0.294, 4.389, 19.926], [5.624, 8.631, 21.618], [3.875, 3.414, 23.583], [9.127, 5.905, 21.812], [3.874, 0.972, 23.628], [9.127, 8.634, 21.616], [5.627, 7.377, 23.204], [3.066, 7.253, 17.711], [3.914, 9.9, 20.008], [2.127, 8.628, 21.617], [7.18, 3.881, 16.321], [8.838, 3.142, 19.594], [0.54, 5.593, 16.171], [4.656, 7.251, 18.862], [0.376, 4.788, 22.112], [9.127, 7.375, 23.199], [0.377, 3.414, 23.584], [0.376, 0.971, 23.63], [3.272, 7.213, 15.649], [2.127, 7.377, 23.204], [2.126, 0.654, 21.812], [8.84, 7.279, 15.49], [2.151, 0.013, 19.258], [9.127, 2.121, 23.212], [5.626, 2.12, 23.21], [3.236, 2.016, 19.481], [9.114, 8.768, 19.474], [7.375, 3.413, 23.586], [0.307, -0.616, 19.937], [2.125, 3.378, 21.628], [-0.614, 7.129, 18.73], [7.263, 2.12, 19.895], [3.875, -0.462, 22.098], [0.372, 6.226, 23.634], [5.626, 0.655, 21.816], [5.359, 2.521, 19.57], [2.295, 3.788, 19.453], [7.376, 0.972, 23.632], [0.003, 5.427, 18.115], [2.089, 5.759, 18.484], [2.177, 8.799, 18.225], [2.004, 0.744, 17.447], [0.375, 8.666, 23.57], [9.796, 5.87, 14.527], [7.376, -0.459, 22.098], [6.696, 5.886, 17.002], [8.859, 4.22, 17.825], [5.679, 9.191, 19.287], [2.126, 2.12, 23.208], [5.844, 4.502, 14.803], [2.664, 2.078, 15.24], [7.16, 9.765, 15.226], [6.279, 0.516, 16.59], [5.618, 2.156, 15.7], [7.212, 7.612, 18.816], [3.389, 4.567, 15.295], [4.425, 3.047, 14.348], [0.26, 2.72, 12.881], [8.818, 9.567, 17.561], [5.848, 3.783, 18.092], [9.573, 0.864, 17.18], [2.33, 9.877, 15.204], [0.814, 7.022, 13.79], [3.957, 7.408, 13.117], [1.603, 3.849, 15.772], [2.195, 8.256, 14.141], [4.647, 6.077, 14.508], [0.438, 3.843, 14.236], [0.258, 1.098, 15.635], [4.207, 4.615, 12.815], [-0.465, 1.716, 18.848], [6.496, 8.839, 13.9]]}, "run_times": ["melt and quench of 2 cells with the learned potential PET-MAD, 64 runs (167 atoms): 3,048 to 6,376 s each on 4 vCPUs (AMD EPYC, Intel Xeon).", "r²SCAN relaxation, 128 runs (167 atoms): 121 to 1,069 s each on 16 vCPUs (AMD EPYC, Intel Xeon).", "HSE06 single point, 2 runs (167 atoms): 649 to 962 s each on 16 vCPUs (Intel Xeon)."]}